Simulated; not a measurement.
{"formula": "SrLaGaGe", "space_group": "Amm2", "property": "relaxed structure and formation energy", "method": {"name": "r²SCAN", "program": "dft", "known_error": "On alloys and other crystals with few anions or none in our tests, it missed measured formation enthalpies by 0.05 eV per atom and volumes by 1.5% on average."}, "notes": ["A learned potential took the relaxation's first steps, and DFT finished it. No distortion of lower symmetry was looked for, except any that an order of spins or orbitals brings, so the crystal may be unstable against one.", "The hull is built from a list of measured and predicted phases of these elements, in the same method. Most of those were relaxed by a learned potential and then loosely by DFT, which in a few left the potential's cell as it was.", "The states at the Fermi level are averaged over about 0.1 eV.", "Our list of phases has no other structure of this formula, so none was compared."], "structure": {"cell": {"a": 4.224, "b": 4.69, "c": 11.498}, "sites": [["Sr", "2a", 0, 0, 0], ["La", "2b", 0.5, 0, 0.2741], ["Ga", "2b", 0.5, 0, 0.5728], ["Ge", "2a", 0, 0, 0.7124]], "relaxed_in": "r²SCAN", "before_relaxation": {"source": "a calculated one from the Alexandria database", "space_group": "Amm2", "cell": {"a": 4.24, "b": 4.67, "c": 11.591}, "sites": [["Sr", "2a", 0, 0, 0], ["La", "2b", 0.5, 0, 0.2765], ["Ga", "2b", 0.5, 0, 0.573], ["Ge", "2a", 0, 0, 0.7148]]}}, "values": {"formation_energy_eV_per_atom": -0.735, "energy_above_hull_meV_per_atom": 73, "cohesive_energy_eV_per_atom": 3.85, "band_gap_eV": 0.0, "states_at_fermi_level_per_eV_per_atom": 0.32, "unenhanced_sommerfeld_coefficient_mJ_per_K2_per_mol_of_atoms": 0.75, "density_g_per_cm3": 5.38, "volume_Å3_per_atom": 28.47, "magnetic_order": "none", "dimensions_of_bonding": 3, "is_polar": true, "nearest_neighbours_Å": {"Ga–Ge": 2.65, "La–Ge": 3.23, "Sr–Ga": 3.26}, "neighbours": {"Sr": "4 Ga at 3.26 Å, 3 Ge (1 at 3.31 and 2 at 3.39 Å) and 6 La (2 at 3.79 and 4 at 4.09 Å)", "La": "4 Ge at 3.23 Å, 3 Ga (2 at 3.30 and 1 at 3.43 Å) and 6 Sr (2 at 3.79 and 4 at 4.09 Å)", "Ga": "2 Ge at 2.65 Å (106° apart), 4 Sr at 3.26 Å and 3 La (2 at 3.30 and 1 at 3.43 Å)", "Ge": "2 Ga at 2.65 Å (106° apart), 4 La at 3.23 Å and 3 Sr (1 at 3.31 and 2 at 3.39 Å)"}, "lowest_mixture_of_other_formulas": [{"formula": "LaGa2", "space_group": "P6/mmm", "share_of_atoms": 0.375, "formation_energy_eV_per_atom": -0.819, "structure_is_from": "the Materials Project"}, {"formula": "Sr3La2Ge4", "space_group": "P2_1/c", "share_of_atoms": 0.281, "formation_energy_eV_per_atom": -0.86, "structure_is_by_analogy": true}, {"formula": "Sr2Ge", "space_group": "Pnma", "share_of_atoms": 0.234, "formation_energy_eV_per_atom": -0.649, "structure_is_from": "the Materials Project"}, {"formula": "La4Ge3", "space_group": "I-43d", "share_of_atoms": 0.109, "formation_energy_eV_per_atom": -0.974, "structure_is_by_analogy": true}], "energy_above_that_mixture_meV_per_atom": 73}, "notes_on_the_results": {"notes": ["The formation energy is relative to fcc Sr (ferromagnetic in r²SCAN, unlike the real metal; the moments lower it by about 8 meV per atom), double hcp La, α-Ga and diamond Ge.", "No lower state came from starting with parallel or opposed spins."]}, "run_times": {"relaxation_and_ground_state": ["The learned potential PET-MAD, first guess at the structure, which DFT may not use (4 atoms): 13 s on 4 vCPUs (AMD EPYC).", "r²SCAN single point, 9 runs: from 7 s (4 atoms, 270 k-points, light settings) to 2.5 min (8 atoms, 144 k-points, spin-polarised, light settings) on 4 vCPUs (Intel Xeon), summing to 8.1 min.", "r²SCAN relaxation (4 atoms, 336 k-points, 6 steps): 2.1 min on 4 vCPUs (Intel Xeon).", "r²SCAN relaxation (4 atoms, 1,760 k-points, 4 steps): 31 s on 16 vCPUs (AMD EPYC).", "r²SCAN single point with band energies (4 atoms, 400 k-points, bands at 304 k-points): 32 s on 4 vCPUs (Intel Xeon).", "Together these used 52 vCPU-minutes."]}}